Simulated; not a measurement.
{"material": "amorphous B₀.₈Hf₀.₂O₁.₃₇N₀.₁₅ on GaN", "family": "amorphous insulators on GaN and silicon carbide", "design": {"channel": "GaN", "host": "B", "guest": "Hf", "share": 0.2, "nitrogen": 0.1}, "what": "one cell of amorphous B₀.₈Hf₀.₂O₁.₃₇N₀.₁₅", "formula": "Hf10B40N8O68", "method": "Quenched from the melt with the learned potential PET-MAD, which also gave the vibrations, and relaxed with its cell in r²SCAN (our DFT code). The gap with vibrations is from one snapshot, so its difference from the gap at rest is noisy. A gap is at Γ. It passes over one filled level for every 20 anions, and up to as many empty ones that are spread over fewer than ten atoms. The optical permittivity is from r²SCAN in VASP.", "check_against_measurements": {"summary": "Barriers for holes were compared with 18 photoemission values from three groups, mostly of simple oxides on GaN. A change of insulator within one group's values was 0.63 eV off, against 1.03 eV for predicting no change, but among the metal oxides alone it was hardly better than predicting no change. Barriers for electrons failed the same check (1.6 eV off, no better than no change), and oxynitrides, the interface's own dipole and the other properties are unchecked.", "properties": {"barrier for holes": {"bar": "missed, with an error in a change of 0.63 eV, where 0.5 was allowed and predicting no change gives 1.03", "least_change_taken_as_resolved": "0.65 eV"}}, "failed": {"barrier for electrons": "an error in a change of 1.63 eV, against a bar of 0.50 and 1.60 for predicting no change"}}, "known_limit": "Against 12 measured cases on GaN and SiC, ten of this method's conduction edges were within about 0.8 eV, as often high as low. MgO's was about 3 eV too low, and that of an oxide of Al and Ti 1.5 eV too high. So a change in the barrier for electrons between insulators was no better than predicting none.", "caveats": ["By our own rule, a cell is partly crystallised if its cations' strongest Bragg peak is over half a perfect crystal's. Glassy ones have 0.15 to 0.4 of it, and some lie between.", "The hybrid's gaps of these glasses can miss those of real films by about 2 eV either way. Silica's is 9.9 eV against a measured 8.9 (Afanas'ev and Stesmans, 2000), and MgO's barriers on GaN are 2.3 eV for holes and 0.1 for electrons, against a measured 1.2 and 2.8 (Supardan and colleagues, 2019)."], "quench_ps": 13.8, "partly_crystallised": false, "density_g_cm3": 3.265, "optical_permittivity_zz": 2.438, "gap_ev": {"r2scan": 4.941, "hse06": 5.998, "dielectric_dependent_pbe0": 8.313, "dielectric_dependent_pbe0_with_vibrations": 8.129}, "cations": {"B": {"anions_around": 3.0, "median_bond_angstrom": 1.376}, "Hf": {"anions_around": 6.4, "median_bond_angstrom": 2.16}}, "largest_force_left_ev_angstrom": 0.366, "structure_from_learned_potential": {"lattice_angstrom": [[12.133, 0.0, 0.0], [0.0, 12.133, 0.0], [0.0, 0.0, 12.133]], "sites_fractional": [["B", 0.037, 0.6363, 0.0235], ["Hf", 0.1281, 0.0968, 0.7357], ["B", 0.589, 0.7274, 0.1613], ["O", 0.1415, 0.3578, 0.4957], ["O", 0.8814, 0.0977, 0.7697], ["O", 0.1071, 0.6959, 0.9357], ["B", 0.9888, 0.7563, 0.1962], ["O", 0.4236, 0.9228, 0.6822], ["N", 0.9401, 0.9574, 0.3894], ["O", 0.61, 0.5186, 0.7003], ["B", 0.8427, 0.6059, 0.9267], ["B", 0.7196, 0.9121, 0.6684], ["O", 0.4523, 0.4384, 0.4354], ["N", 0.431, 0.0834, 0.3642], ["B", 0.4842, 0.6606, 0.8405], ["B", 0.45, 0.3286, 0.4568], ["B", 0.3811, 0.0147, 0.7315], ["O", 0.6418, 0.4704, 0.0127], ["Hf", 0.2377, 0.8085, 0.4252], ["O", 0.6402, 0.6351, 0.1203], ["Hf", 0.1905, 0.3252, 0.344], ["B", 0.3975, 0.5368, 0.9849], ["O", 0.4735, 0.5495, 0.0674], ["B", 0.4119, 0.8851, 0.577], ["O", 0.0901, 0.3492, 0.9115], ["O", 0.5578, 0.7211, 0.8984], ["O", 0.2102, 0.7135, 0.7705], ["O", 0.4318, 0.5923, 0.3249], ["Hf", 0.0496, 0.6075, 0.3742], ["O", 0.1168, 0.2193, 0.6346], ["O", 0.9978, 0.7397, 0.0797], ["B", 0.1586, 0.0654, 0.3042], ["O", 0.7124, 0.877, 0.7725], ["O", 0.0834, 0.9076, 0.828], ["O", 0.4072, 0.8751, 0.101], ["B", 0.126, 0.3254, 0.6001], ["O", 0.6846, 0.2987, 0.639], ["N", 0.2316, 0.152, 0.3356], ["O", 0.345, 0.9877, 0.9538], ["O", 0.7746, 0.9441, 0.9938], ["O", 0.2511, 0.2818, 0.9916], ["B", 0.7043, 0.4457, 0.9232], ["B", 0.3207, 0.921, 0.0418], ["O", 0.8747, 0.32, 0.7599], ["O", 0.9646, 0.9785, 0.023], ["Hf", 0.7472, 0.434, 0.7094], ["B", 0.8776, 0.0228, 0.3222], ["B", 0.2503, 0.3844, 0.041], ["O", 0.9895, 0.2101, 0.105], ["B", 0.224, 0.6843, 0.6595], ["B", 0.4495, 0.0052, 0.9143], ["B", 0.0344, 0.8849, 0.7276], ["O", 0.8398, 0.1284, 0.0003], ["O", 0.2779, 0.0497, 0.7128], ["O", 0.3595, 0.2683, 0.4178], ["O", 0.0977, 0.5665, 0.0911], ["O", 0.9528, 0.6756, 0.2612], ["O", 0.0486, 0.2701, 0.2793], ["B", 0.9093, 0.2185, 0.033], ["O", 0.5994, 0.8223, 0.0923], ["O", 0.1506, 0.9556, 0.3487], ["B", 0.5104, 0.8867, 0.062], ["B", 0.1196, 0.485, 0.1645], ["O", 0.8174, 0.7498, 0.5259], ["O", 0.6479, 0.1301, 0.8269], ["O", 0.9497, 0.576, 0.9632], ["B", 0.3892, 0.4927, 0.3557], ["B", 0.5525, 0.1232, 0.7709], ["O", 0.2071, 0.5731, 0.634], ["B", 0.0379, 0.8972, 0.3411], ["B", 0.3439, 0.1599, 0.3726], ["N", 0.0086, 0.9854, 0.6599], ["O", 0.9168, 0.5059, 0.6959], ["O", 0.0783, 0.0848, 0.2258], ["O", 0.0852, 0.4813, 0.2719], ["Hf", 0.786, 0.2107, 0.85], ["O", 0.882, 0.307, 0.9685], ["Hf", 0.0755, 0.8696, 0.991], ["O", 0.1361, 0.1619, 0.8825], ["B", 0.1471, 0.509, 0.7012], ["B", 0.4373, 0.701, 0.3037], ["N", 0.6364, 0.6889, 0.5946], ["Hf", 0.9643, 0.4266, 0.8508], ["Hf", 0.6894, 0.8234, 0.9234], ["O", 0.7904, 0.5617, 0.5726], ["O", 0.535, 0.1711, 0.6692], ["B", 0.1583, 0.2618, 0.9289], ["O", 0.2151, 0.8975, 0.0634], ["B", 0.0362, 0.1889, 0.2069], ["B", 0.7475, 0.6697, 0.561], ["O", 0.5351, 0.739, 0.2546], ["B", 0.8591, 0.0118, 0.0107], ["N", 0.3429, 0.934, 0.496], ["B", 0.899, 0.0236, 0.6921], ["O", 0.2462, 0.7593, 0.584], ["O", 0.3093, 0.4692, 0.9988], ["O", 0.107, 0.5508, 0.8029], ["O", 0.6443, 0.8929, 0.5886], ["B", 0.3915, 0.0062, 0.4279], ["O", 0.0271, 0.8554, 0.2291], ["O", 0.804, 0.7088, 0.9343], ["B", 0.5862, 0.7959, 0.5769], ["O", 0.4041, 0.5941, 0.8881], ["O", 0.1965, 0.6531, 0.3852], ["O", 0.1161, 0.4033, 0.686], ["O", 0.3613, 0.7777, 0.3253], ["B", 0.9068, 0.5499, 0.5942], ["O", 0.3014, 0.4453, 0.3095], ["O", 0.534, 0.2833, 0.514], ["O", 0.1845, 0.3964, 0.1328], ["B", 0.5864, 0.2523, 0.608], ["O", 0.0031, 0.7903, 0.6801], ["O", 0.8216, 0.0783, 0.259], ["B", 0.5863, 0.5528, 0.065], ["O", 0.056, 0.8039, 0.4271], ["O", 0.8159, 0.9673, 0.6308], ["O", 0.5361, 0.953, 0.9719], ["N", 0.7924, 0.51, 0.8764], ["B", 0.5747, 0.6195, 0.6717], ["O", 0.9834, 0.5717, 0.5198], ["Hf", 0.9355, 0.8608, 0.535], ["B", 0.1432, 0.6546, 0.8366], ["O", 0.48, 0.7996, 0.5459], ["O", 0.6816, 0.3537, 0.8597], ["N", 0.4597, 0.0612, 0.8133], ["O", 0.4855, 0.6637, 0.7267]]}, "structure_after_r2scan": {"lattice_angstrom": [[12.237, -0.293, 0.116], [-0.293, 12.085, 0.155], [0.116, 0.155, 11.762]], "sites_fractional": [["B", 0.0363, 0.6284, 0.0207], ["Hf", 0.1287, 0.087, 0.7599], ["B", 0.5668, 0.6902, 0.1529], ["O", 0.126, 0.3369, 0.5034], ["O", 0.9079, 0.0943, 0.771], ["O", 0.1054, 0.7004, 0.9331], ["B", 0.0008, 0.7418, 0.2063], ["O", 0.4021, 0.9211, 0.6972], ["N", 0.9522, 0.9532, 0.3812], ["O", 0.6176, 0.5204, 0.7061], ["B", 0.8419, 0.5908, 0.9272], ["B", 0.7368, 0.9156, 0.6752], ["O", 0.4331, 0.4574, 0.4632], ["N", 0.4251, 0.1094, 0.3418], ["B", 0.4775, 0.6627, 0.8347], ["B", 0.4387, 0.3472, 0.4453], ["B", 0.38, 0.0215, 0.7436], ["O", 0.6427, 0.4373, 0.0128], ["Hf", 0.26, 0.8381, 0.4048], ["O", 0.6254, 0.6089, 0.1037], ["Hf", 0.1798, 0.3363, 0.3461], ["B", 0.3858, 0.5303, 0.9744], ["O", 0.4691, 0.5044, 0.0436], ["B", 0.417, 0.8987, 0.5854], ["O", 0.0842, 0.3408, 0.9122], ["O", 0.5612, 0.7212, 0.8813], ["O", 0.2099, 0.7235, 0.7576], ["O", 0.3965, 0.6369, 0.4093], ["Hf", 0.0978, 0.6146, 0.3836], ["O", 0.1138, 0.2181, 0.6664], ["O", 0.9959, 0.7223, 0.087], ["B", 0.1595, 0.0795, 0.2893], ["O", 0.7415, 0.8734, 0.7815], ["O", 0.0827, 0.9106, 0.8374], ["O", 0.3986, 0.8465, 0.0896], ["B", 0.1151, 0.3183, 0.6147], ["O", 0.6743, 0.3184, 0.6052], ["N", 0.2292, 0.1711, 0.3178], ["O", 0.3573, 0.9881, 0.958], ["O", 0.7691, 0.9291, 0.0152], ["O", 0.2301, 0.276, 0.0169], ["B", 0.7066, 0.4203, 0.9191], ["B", 0.3219, 0.9113, 0.0392], ["O", 0.8747, 0.3156, 0.7437], ["O", 0.9586, 0.9711, 0.0322], ["Hf", 0.7486, 0.4334, 0.6978], ["B", 0.886, 0.9998, 0.3036], ["B", 0.2467, 0.3827, 0.0478], ["O", 0.9701, 0.2239, 0.117], ["B", 0.224, 0.6908, 0.6456], ["B", 0.4634, 0.9999, 0.9161], ["B", 0.0355, 0.8809, 0.7345], ["O", 0.837, 0.1178, 0.0035], ["O", 0.2826, 0.0662, 0.7337], ["O", 0.3603, 0.3005, 0.3723], ["O", 0.1013, 0.5555, 0.0812], ["O", 0.9767, 0.6637, 0.284], ["O", 0.0393, 0.2706, 0.2929], ["B", 0.8998, 0.2139, 0.0348], ["O", 0.5846, 0.795, 0.0972], ["O", 0.1618, 0.9677, 0.3311], ["B", 0.5045, 0.8627, 0.0582], ["B", 0.1273, 0.4899, 0.1689], ["O", 0.8149, 0.7657, 0.5236], ["O", 0.6694, 0.112, 0.7842], ["O", 0.9499, 0.5668, 0.9605], ["B", 0.3584, 0.5295, 0.42], ["B", 0.5644, 0.1184, 0.7511], ["O", 0.2044, 0.5774, 0.6237], ["B", 0.0505, 0.8972, 0.3357], ["B", 0.3421, 0.1845, 0.3431], ["N", 0.0223, 0.9789, 0.6567], ["O", 0.9164, 0.5107, 0.6896], ["O", 0.0737, 0.0945, 0.2173], ["O", 0.0876, 0.4843, 0.2775], ["Hf", 0.7956, 0.1966, 0.8395], ["O", 0.8775, 0.2993, 0.9614], ["Hf", 0.0703, 0.8671, 0.0089], ["O", 0.1214, 0.1489, 0.9113], ["B", 0.1431, 0.5135, 0.6983], ["B", 0.4331, 0.71, 0.3248], ["N", 0.6358, 0.6953, 0.5961], ["Hf", 0.9653, 0.4211, 0.8441], ["Hf", 0.6962, 0.8086, 0.9294], ["O", 0.7936, 0.5761, 0.5692], ["O", 0.5356, 0.1755, 0.6542], ["B", 0.1434, 0.2538, 0.9458], ["O", 0.2151, 0.8975, 0.0654], ["B", 0.0262, 0.1956, 0.2126], ["B", 0.747, 0.6808, 0.5605], ["O", 0.5046, 0.6681, 0.2444], ["B", 0.8534, 0.0015, 0.0284], ["N", 0.3643, 0.9572, 0.497], ["B", 0.9173, 0.022, 0.6881], ["O", 0.2461, 0.7615, 0.5595], ["O", 0.2932, 0.4631, 0.9787], ["O", 0.1079, 0.5559, 0.8018], ["O", 0.6504, 0.9008, 0.6061], ["B", 0.4047, 0.0328, 0.4199], ["O", 0.036, 0.849, 0.2227], ["O", 0.8023, 0.6915, 0.9392], ["B", 0.5893, 0.8046, 0.5878], ["O", 0.3892, 0.6174, 0.8995], ["O", 0.2062, 0.7111, 0.3115], ["O", 0.1036, 0.4075, 0.6897], ["O", 0.4028, 0.8142, 0.3233], ["B", 0.9101, 0.5684, 0.59], ["O", 0.254, 0.4985, 0.3955], ["O", 0.5134, 0.2851, 0.494], ["O", 0.2072, 0.4104, 0.1556], ["B", 0.578, 0.2624, 0.5856], ["O", 0.0, 0.7837, 0.6944], ["O", 0.8284, 0.0386, 0.2293], ["B", 0.5801, 0.5177, 0.0524], ["O", 0.0748, 0.8153, 0.4307], ["O", 0.8303, 0.9733, 0.6269], ["O", 0.5417, 0.9386, 0.9735], ["N", 0.794, 0.4935, 0.8756], ["B", 0.5752, 0.6156, 0.6713], ["O", 0.9915, 0.6049, 0.5209], ["Hf", 0.9499, 0.8575, 0.534], ["B", 0.1426, 0.663, 0.8309], ["O", 0.4842, 0.8142, 0.5599], ["O", 0.685, 0.331, 0.8501], ["N", 0.4744, 0.0621, 0.8128], ["O", 0.4765, 0.6426, 0.721]]}, "run_times": ["r²SCAN and HSE06 on the channel's crystal in our DFT code (4 atoms): 11 s on 16 vCPUs (Intel Xeon).", "melt, quench and vibrations of the glass with PET-MAD, 6 runs (126 atoms): 2,631 to 3,437 s each on 4 vCPUs (AMD EPYC).", "r²SCAN relaxation of the glass in our DFT code, 6 runs (126 atoms): 269 to 983 s each on 16 vCPUs (AMD EPYC, Intel Xeon).", "levels of the glass in our DFT code, once with HSE06 and twice with dielectric-dependent PBE0, 6 runs (126 atoms): 377 to 813 s each on 16 vCPUs (AMD EPYC, Intel Xeon).", "melt and quench of the insulator on the channel with PET-MAD, 10 runs (303 atoms): 735 to 3,627 s each on 16 vCPUs (AMD EPYC, Intel Xeon).", "r²SCAN relaxation of the stack in our DFT code, 10 runs (393 atoms): 541 to 1,406 s each on 16 vCPUs (AMD EPYC, Intel Xeon)."]}